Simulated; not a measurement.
{"formula": "Sr2Zn2O2SeS", "space_group": "P3m1", "property": "point defect", "of": {"defect": "F on S's site"}, "method": {"name": "HSE06 supercell at one k-point, with the atoms held where r²SCAN left them after a search in PBEsol, and corrected for its size", "program": "VASP 6.6.1, with our DFT code for the band gap and the permittivities, and pydefect 0.10.1 for the correction"}, "notes": ["Charges from +1 to −1 were calculated, in a supercell of 56 atoms whose images lie 10.5 Å apart. There, at one mean-value k-point, away from Γ, VASP relaxed eleven defect structures with PBEsol, and then, with r²SCAN, the best at each charge that the defect held. A relaxation stops, often at its first step in the second functional, once it is predicted to gain under 4 meV more in the first or 8 meV in the second, and that gain is counted. One that runs out of steps may have up to 50 meV left. The size correction (after Kumagai and Oba) uses a static permittivity of 9.2 to 10.9 by axis.", "Only the nearest neighbours are listed, so longer bonds may be left out.", "The remaining notes are on the crystal's structure and ground state.", "The gap in r²SCAN is typically 20 to 30% too narrow, by our tests."], "caution": "Some of these results are doubtful; see the notes after them.", "values": {"host_band_gap_eV": 3.1, "stable_charges": null, "transition_levels": [{"charges": "+1/-1", "above_valence_band_eV": null, "below_conduction_band_eV": null}]}, "structure": {"cell": {"a": 3.968, "c": 11.684}, "sites": [["Sr", "1a", 0, 0, 0], ["Sr", "1b", "1/3", "2/3", 0.4887], ["Zn", "1c", "2/3", "1/3", 0.2643], ["Zn", "1c", "2/3", "1/3", 0.7754], ["O", "1c", "2/3", "1/3", 0.4257], ["O", "1c", "2/3", "1/3", 0.9369], ["Se", "1a", 0, 0, 0.6931], ["S", "1b", "1/3", "2/3", 0.1945]], "relaxed_in": "r²SCAN", "starting_structure": "a calculated one from the Open Quantum Materials Database"}, "ground_state": {"method": "r²SCAN", "program": "our DFT code", "energy_above_hull_meV_per_atom": 3, "magnetic_order": "none"}, "notes_on_the_results": {"notes": ["VASP then ran HSE06 on four of the defect's structures and on the perfect cell, with the atoms held. Those are the states that were stable in r²SCAN or might become so, and the hybrid hasn't tested any other charge. The valence-band top is the perfect cell's highest level, moved by r²SCAN's step from its k-point to the true top, and the gap of 3.1 eV is HSE06's by our DFT code.", "As the Fermi level rises through the gap, the defect's charge seems to go from +1 to −1. (+1/−1) isn't settled: at a charge of 0, the study in r²SCAN, with self-interaction taken out, traps its electron, and the hybrid binds it less than that study does, and by under 0.6 eV if at all, on a structure from that study. Whatever that state's energy, the charges +1 and −1 cross 2.36 eV above the valence-band top and 0.74 eV below the conduction-band bottom, so the donor level is at least that deep. The charge of −1 may not be stable at all, since the state at a charge of 0 may lie lower.", "Counting from the valence-band top, the study from r²SCAN's energies, in the same gap, has (+1/−1) at 2.21 eV.", "At a charge of +1, it has 1 Zn at 2.05 Å and 2 Sr at 2.64 Å, where S had 3 Zn at 2.43 Å and 4 Sr at 3.23 to 3.44 Å (of which 2 Sr are now 3.58 to 3.92 Å away and 2 Zn are now 3.54 Å away), and lies 0.8 Å off the site. At a charge of −1, it has 1 Zn at 2.01 Å and 2 Sr at 2.52 Å, where S had 3 Zn at 2.43 Å and 4 Sr at 3.23 to 3.44 Å (of which 2 Sr are now 3.68 to 4.26 Å away and 2 Zn are now 3.10 to 3.13 Å away), and lies 1.2 Å off the site, and 2 Zn atoms have moved 0.8 to 0.9 Å off their sites.", "These further numbers aren't settled. A state at a charge of 0 isn't counted, since a carrier is bound less than in r²SCAN with its self-interaction taken out. If it is counted, then by HSE06's own states, at +1, 0 and −1, the metastable (+1/0) lies 0.38 eV below the conduction-band bottom.", "HSE06 often makes so wide a gap too narrow, by a few tenths of an eV or, in the widest, by over 2 eV, so levels may lie further from one edge or both than is given, and one just inside the true gap may be missed."], "on_the_method": {"known_error": "Twenty donors' levels were 0.13 eV from measured ones on average, but the eight deeper than 0.1 eV were 0.3 off and the worst 1.2."}}, "run_times": {"this_property": ["Our DFT code, r²SCAN single point (8 atoms, 72 k-points): 7 s on 4 vCPUs (AMD EPYC).", "Our DFT code, HSE06 single point (8 atoms, 72 k-points): 36 s on 16 vCPUs (AMD EPYC).", "Our DFT code, r²SCAN single point with band energies (8 atoms, 144 k-points, bands at 4 k-points): 7 s on 4 vCPUs (AMD EPYC).", "Our DFT code, r²SCAN DFPT Γ-point phonons, permittivity and Born charges with their ground state (8 atoms, 144 k-points, further k-points of its own for the field's response): 40 s on 16 vCPUs (AMD EPYC).", "pydefect, finite-size charge corrections, 21 runs: 2 to 3 s each on 4 vCPUs, summing to 46 s.", "Its runs, timed or not, include those on the perfect crystal, and the semilocal search for the defect's structures."]}}